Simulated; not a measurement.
{"property": "how strain changes a hop's barrier", "host": "fcc Au", "formula": "Au", "defect": "In on a site of Au paired with a vacancy of Au", "symbol": "In_Au–v_Au", "method": "Plane-wave PAW DFT, in a supercell of 108 sites with 4×4×4 k-points, Methfessel–Paxton smearing of 0.2 eV and the defect's own symmetry, at 0 K and without vibrations, dispersion or spin–orbit coupling. The starts are the lowest form and the highest saddle of the lowest path for long-range travel that a search with elastic bands had found in r²SCAN, without strain and with an older build. That path keeps the vacancy within 4.2 Å of the guest. PBEsol relaxed the atoms to 0.005 eV/Å without strain, and to 0.01 at each strain of the series. The saddle, to twice those forces, came from a minimum-mode search on 2×2×2 k-points that tested its curvature and order once but not its ends, and was mostly followed by relaxations across that mode and our own Newton steps along it. r²SCAN and RPBE each moved the atoms again, without strain. Each method has its own lattice and elastic constants, and its cutoff's middle is 390 eV in PBEsol, 450 eV in r²SCAN and 390 eV in RPBE. Each relaxed cell was searched for lower electronic states of that symmetry. A strained one starts from the unstrained structure and magnetic order, so another form may come lower under strain. Dipoles come from the stress less the perfect supercell's, averaged over the defect's own symmetry.", "known_error": "This kind missed its check against measurements. The main methods missed five measured migration volumes, all small and four of them in metals, by 93% of their mean size on average, and one in its sign. PBEsol came within 15% on average of ten activation volumes of diffusion in Cu, Ag, Au and Al, but those are mostly the vacancy's formation. Five interstitials' anisotropies at rest in bcc metals came within 4% on average, though four were measured only as one range. No compound or saddle's anisotropy was checked. The k-mesh suits the barrier and the migration volume, in which its error mostly cancels, but is coarse for each state's own relaxation volume and dipole. ", "definitions": "Strain and stress are positive in tension. The conventional cell's a lies along x and its b in the plane of x and y, and tensors are listed as xx, yy, zz, yz, xz and xy. The elastic dipole is minus the formation energy's slope in the strain, with the atoms' chemical potentials fixed. The relaxation volume is that energy's slope in the pressure, where 1 Å³ is 6.24 meV/GPa. It's the crystal's change of volume at a fixed number of sites. An atom's listed neighbours are only its nearest, and may leave out bonds that are over about a tenth longer. So these volumes and the series leave out the new site that a vacancy's atom may take elsewhere, which its formation volume and enthalpy would include. The barrier is the saddle's energy over the lowest form's, which needn't lie beside it, and leaves out the defect's formation. The migration dipole is the saddle's less the mean over the lowest form's orientations, and a positive migration volume means that pressure raises the barrier. Under biaxial strain the crystal is a film on the named plane with a free face, and under uniaxial stress a bar along the named direction with free sides, both by linear elasticity. Slopes are for the printed orientation under each equivalent plane or direction. The series takes at each sign the one that lowers the energy most, as if the defect could turn, and does so for the form and the saddle separately, so it gives the easiest copy of this hop, which needn't be enough for long-range travel. The barrier's slopes hold only while a strain splits the lowest form's orientations by less than kT.", "notes": ["Another saddle on the path lay within 0.15 eV of this one, and could become the highest under strain.", "Another form lay within 0.15 eV of the lowest, and could fall below it under strain."], "host_crystal": {"space_group": "Fm-3m", "a_b_c_Å": {"PBEsol": [4.083, 4.083, 4.083], "r²SCAN": [4.124, 4.124, 4.124], "RPBE": [4.198, 4.198, 4.198]}, "volume_per_atom_Å3": {"PBEsol": 17.01, "r²SCAN": 17.54, "RPBE": 18.5}, "bulk_modulus_GPa": {"PBEsol": 175, "r²SCAN": 154, "RPBE": 121}, "elastic_constants_in_PBEsol_GPa": {"C11": 193, "C12": 166, "C44": 34}}, "lowest_form": {"structure_in_PBEsol": {"point_group_within_0.04_Å": "mm2", "in_words": "One In has 11 Au at 2.82 to 2.99 Å, and lies on a site of Au, which in the perfect crystal has 12 neighbours at a mean 2.89 Å. A site of Au, which in the perfect crystal has 12 neighbours at a mean 2.89 Å, is empty, with 1 In at 2.75 Å and 11 Au at 2.82 to 2.85 Å from its middle.", "nearest_atoms_Å": ["In -0.97 -0.97 0.00", "Au 0.98 -1.04 2.03", "Au -1.04 0.98 2.03", "Au 0.98 -1.04 -2.03", "Au 2.97 2.97 0.00", "Au -1.04 0.98 -2.03", "Au -1.03 2.97 0.00", "Au 0.97 2.97 2.01", "Au 2.97 -1.03 0.00", "Au 2.97 0.97 2.01", "Au 0.97 2.97 -2.01", "Au 2.97 0.97 -2.01", "Au -3.10 0.98 0.00", "Au 0.98 -3.10 0.00", "Au -3.10 -1.06 2.05", "Au -1.06 -3.10 2.05", "Au -3.10 -1.06 -2.05", "Au -1.06 -3.10 -2.05", "Au -3.09 -3.09 0.00"]}, "Bader_charges_and_volumes_in_PBEsol": "In +0.91 e and 15.5 Å³", "elastic_dipole_eV": {"PBEsol": [-4.6, -4.6, -3.9, 0.0, 0.0, -0.3], "r²SCAN": [-4.4, -4.4, -4.0, 0.0, 0.0, -0.1], "RPBE": [-2.7, -2.7, -2.3, 0.0, 0.0, -0.1]}, "relaxation_volume_Å3": {"PBEsol": -4.0, "r²SCAN": -4.5, "RPBE": -3.4}}, "saddle": {"structure_in_PBEsol": {"point_group_within_0.04_Å": "m", "in_words": "One In has 12 Au at 2.82 to 3.04 Å, and lies 0.19 Å from a site of Au, which in the perfect crystal has 12 neighbours at a mean 2.89 Å. One Au lies between the sites, with 4 Au at 2.65 to 2.67 Å. A site of Au, which in the perfect crystal has 12 neighbours at a mean 2.89 Å, is empty, with 1 In at 2.70 Å, 6 Au at 2.74 to 2.87 Å and 4 Au at 3.03 Å from its middle. A site of Au, which in the perfect crystal has 12 neighbours at a mean 2.89 Å, is empty, with 7 Au at 2.74 to 2.85 Å and 4 Au at 3.02 to 3.03 Å from its middle.", "nearest_atoms_Å": ["In -0.69 -2.18 0.00", "Au 0.27 0.71 0.00", "Au 1.26 1.80 2.21", "Au 1.26 1.80 -2.21", "Au -0.84 -0.31 2.21", "Au -0.84 -0.31 -2.21", "Au -2.73 -0.20 0.00", "Au 3.15 1.67 0.00", "Au 1.16 3.68 0.00", "Au -2.79 3.73 0.00", "Au 3.21 -2.26 0.00", "Au 1.24 -2.29 2.05", "Au 1.24 -2.29 -2.05", "Au -2.81 1.75 2.03", "Au -0.80 3.75 2.03", "Au 3.23 -0.28 2.03", "Au -2.81 1.75 -2.03", "Au -0.80 3.75 -2.03", "Au 3.23 -0.28 -2.03", "Au 1.23 -4.35 0.00"]}, "Bader_charges_and_volumes_in_PBEsol": "In +0.92 e and 15.0 Å³; Au -0.05 e and 20.6 Å³"}, "hop": {"largest_moves_between_its_ends": "Au by (2.0, -2.0, 0.0) Å", "barrier_eV": {"PBEsol": 0.64, "r²SCAN": 0.49, "RPBE": 0.45}, "migration_dipole_eV": {"PBEsol": [1.0, 1.4, 6.9, 0.0, 0.0, 0.2], "r²SCAN": [1.1, 1.3, 5.8, 0.0, 0.0, 0.2], "RPBE": [1.1, 1.3, 5.1, 0.0, 0.0, 0.1]}, "migration_volume_Å3": {"PBEsol": 2.8, "r²SCAN": 2.9, "RPBE": 3.3}, "slopes_of_the_barrier": {"meV_per_%_of_biaxial_strain": {"(1 1 1), (1 1 -1)": {"PBEsol": -15, "r²SCAN": -11, "RPBE": -14}, "(1 -1 -1), (1 -1 1)": {"PBEsol": -23, "r²SCAN": -18, "RPBE": -15}}, "meV_per_%_of_strain_under_uniaxial_stress": {"[1 0 0]": {"PBEsol": 28, "r²SCAN": 22, "RPBE": 19}, "[0 1 0]": {"PBEsol": 23, "r²SCAN": 19, "RPBE": 15}, "[0 0 1]": {"PBEsol": -58, "r²SCAN": -46, "RPBE": -40}}}, "classical_rates_with_an_assumed_prefactor_of_1e13_per_s": {"at_400_°C": {"log10_of_hops_per_s": {"PBEsol": 8.2, "r²SCAN": 9.3, "RPBE": 9.6}, "factor_at_1_GPa_of_pressure": {"PBEsol": 0.74, "r²SCAN": 0.74, "RPBE": 0.7}, "range_of_the_methods_in_decades": 1.4}}}, "agreement_of_the_methods": "Each of the defect's volumes and slopes has 3 methods. Of the 8 that aren't close to zero, they agree on every sign, and their range is a median 31% of the largest size.", "series_in_PBEsol": {"hydrostatic_pressure": {"volume_change_%": [-1.5, 0.0, 1.5], "pressure_GPa": [2.75, 0.0, -2.5], "lowest_form": {"mean_distance_from_In_to_its_11_nearest_Au_Å": [2.881, 2.898, 2.915], "mean_distance_from_an_empty_site_of_Au_to_its_neighbours_Å": [2.814, 2.831, 2.848]}, "saddle": {"mean_distance_from_In_to_its_12_nearest_Au_Å": [2.911, 2.929, 2.946], "mean_distance_from_an_empty_site_of_Au_to_its_neighbours_less_any_that_has_left_its_site_Å": [2.872, 2.889, 2.907]}, "barrier_eV": [0.687, 0.64, 0.594]}, "biaxial_strain_on_(1 1 1)_unless_another_is_named": {"strain_%": [-2.0, -1.0, 0.0, 1.0, 2.0], "stress_GPa": [-4.1, -1.83, 0.0, 1.45, 2.59], "volume_change_per_unit_strain": 0.62, "lowest_form": {"plane": ["(1 -1 -1)", "(1 -1 -1)", null, "(1 1 1)", "(1 1 1)"], "mean_distance_from_In_to_its_11_nearest_Au_Å": [2.886, 2.892, 2.898, 2.907, 2.916], "mean_distance_from_an_empty_site_of_Au_to_its_neighbours_Å": [2.815, 2.824, 2.831, 2.838, 2.845]}, "saddle": {"plane": ["(1 1 1)", "(1 1 1)", null, "(1 -1 -1)", "(1 -1 -1)"], "mean_distance_from_In_to_its_12_nearest_Au_Å": [2.914, 2.921, 2.929, 2.935, 2.941], "mean_distance_from_an_empty_site_of_Au_to_its_neighbours_less_any_that_has_left_its_site_Å": [2.875, 2.883, 2.889, 2.897, 2.904]}, "barrier_eV": [0.692, 0.662, 0.64, 0.619, 0.6]}, "uniaxial_stress_along_[1 0 0]_unless_another_is_named": {"strain_%": [-1.0, 0.0, 1.0], "stress_GPa": [-0.35, 0.0, 0.42], "volume_change_per_unit_strain": 0.07, "lowest_form": {"direction": ["[1 0 0]", null, "[0 0 1]"], "mean_distance_from_In_to_its_11_nearest_Au_Å": [2.898, 2.898, 2.901], "mean_distance_from_an_empty_site_of_Au_to_its_neighbours_Å": [2.83, 2.831, 2.832]}, "saddle": {"direction": ["[1 0 0]", null, "[0 0 1]"], "mean_distance_from_In_to_its_12_nearest_Au_Å": [2.93, 2.929, 2.93], "mean_distance_from_an_empty_site_of_Au_to_its_neighbours_less_any_that_has_left_its_site_Å": [2.888, 2.889, 2.889]}, "barrier_eV": [0.617, 0.64, 0.59]}}, "run_times": ["PBEsol relaxation and search for lower states of the perfect supercell, in the DFT code (108 atoms): 73 s on 32 vCPUs (AMD EPYC).", "PBEsol relaxation and search for lower states, in the DFT code (107 atoms): 1,298 s on 32 vCPUs (Intel Xeon).", "PBEsol relaxations and searches for lower states under strain of the perfect supercell, in the DFT code, 5 runs (108 atoms): 198 to 465 s each on 32 vCPUs (AMD EPYC).", "PBEsol relaxations and searches for lower states under strain, in the DFT code, 3 runs (107 atoms): 520 to 1,631 s each on 32 vCPUs (AMD EPYC).", "PBEsol saddle search, in the DFT code (107 atoms): 1,308 s on 32 vCPUs (Intel Xeon).", "PBEsol saddle search and search for lower states, in the DFT code (107 atoms): 609 s on 32 vCPUs (Intel Xeon).", "PBEsol saddle searches and searches for lower states under strain, in the DFT code, 3 runs (107 atoms): 708 to 2,178 s each on 32 vCPUs (AMD EPYC, Intel Xeon).", "PBEsol saddle searches and searches for lower states under strain, in the DFT code, in which at least one calculation stopped for want of memory (107 atoms): 1,158 s on 32 vCPUs (Intel Xeon).", "r²SCAN relaxation and search for lower states of the perfect supercell, in the DFT code (108 atoms): 88 s on 32 vCPUs (AMD EPYC).", "r²SCAN relaxation and search for lower states, in the DFT code (107 atoms): 598 s on 32 vCPUs (AMD EPYC 9755).", "r²SCAN saddle search and search for lower states, in the DFT code (107 atoms): 535 s on 32 vCPUs (AMD EPYC).", "RPBE relaxation and search for lower states of the perfect supercell, in the DFT code (108 atoms): 39 s on 32 vCPUs (AMD EPYC).", "RPBE relaxation and search for lower states, in the DFT code (107 atoms): 277 s on 32 vCPUs (AMD EPYC 9755).", "RPBE saddle search and search for lower states, in the DFT code (107 atoms): 590 s on 32 vCPUs (Intel Xeon)."]}